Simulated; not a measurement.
{"formula": "Sc3CuZn2", "space_group": "Cmmm", "property": "electric field gradients and quadrupole couplings", "method": {"name": "r²SCAN", "program": "dft", "known_error": "In our tests on 74 crystals, 83 quadrupole couplings of various elements lay typically 10% from the measured ones, and within 25% four times in five, though small ones can be far off."}, "notes": ["The gradients are for atoms at rest. Vzz is the tensor's principal value of largest size. A coupling is the size of eQVzz/h, for the isotope's tabulated quadrupole moment Q (Stone, IAEA, INDC(NDS)-0833, 2021). A site's number counts its element's sites in the structure's order."], "caution": "Some of these results are doubtful; see the notes after them.", "values": {"sites": {"Sc1": {"Vzz_1e21_V_per_m2": -0.62, "asymmetry": 0.16, "isotope": "45Sc", "quadrupole_coupling_size_MHz": 3.31, "highest_NQR_line_MHz": 0.708}, "Sc2": {"Vzz_1e21_V_per_m2": 0.34, "asymmetry": 0.02, "isotope": "45Sc", "quadrupole_coupling_size_MHz": 1.81, "highest_NQR_line_MHz": 0.388}, "Cu": {"Vzz_1e21_V_per_m2": -0.69, "asymmetry": 0.12, "Vzz_axis": "along a", "isotope": "63Cu", "quadrupole_coupling_size_MHz": 3.69, "highest_NQR_line_MHz": 1.85}, "Zn": {"Vzz_1e21_V_per_m2": -0.09, "asymmetry": 0.64, "isotope": "67Zn", "quadrupole_coupling_size_MHz": 0.27, "highest_NQR_line_MHz": 0.076}}}, "structure": {"cell": {"a": 4.675, "b": 13.994, "c": 3.296}, "sites": [["Sc", "2a", 0, 0, 0], ["Sc", "4i", 0, 0.3382, 0], ["Cu", "2c", 0.5, 0, 0.5], ["Zn", "4j", 0, 0.1704, 0.5]], "relaxed_in": "r²SCAN", "starting_structure": "a calculated one from the Alexandria database"}, "ground_state": {"method": "r²SCAN", "program": "dft", "energy_above_hull_meV_per_atom": 5, "magnetic_order": "none"}, "notes_on_the_results": {"notes": ["By Löwdin's projections, Cu's d orbitals hold 9.68 electrons, and dxy + dx²−y² − (dxz + dyz)/2 − dz² is −0.01, with z along the axis of Vzz. These counts move charge from anions to cations, so they compare only between sites with like neighbours, and to about 0.03 electron. A positive imbalance makes Vzz more positive, but uneven p orbitals, which aren't counted, often outweigh it.", "At Sc1, Sc2 and Zn, a coarser mesh of k-points may change the gradient by up to a quarter, or by 0.04 × 10²¹ V/m² where it is small."]}, "run_times": {"this_property": ["r²SCAN single point with electric field gradients (6 atoms, 3,900 k-points): 20 s on 16 vCPUs (AMD EPYC).", "r²SCAN single point with electric field gradients (6 atoms, 1,800 k-points): 39 s on 4 vCPUs (AMD EPYC).", "r²SCAN single point (6 atoms, 864 k-points): 24 s on 4 vCPUs (AMD EPYC).", "Together these used 9.5 vCPU-minutes."]}}